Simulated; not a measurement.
{"formula": "NaAg3Cl4", "space_group": "I-42m", "property": "electric field gradients and quadrupole couplings", "method": {"name": "r²SCAN+rVV10", "program": "dft", "known_error": "In our tests on 74 crystals, 83 quadrupole couplings of various elements lay typically 10% from the measured ones, and within 25% four times in five, though small ones can be far off."}, "notes": ["The gradients are for atoms at rest. Vzz is the tensor's principal value of largest size. A coupling is the size of eQVzz/h, for the isotope's tabulated quadrupole moment Q (Stone, IAEA, INDC(NDS)-0833, 2021). A site's number counts its element's sites in the structure's order.", "The remaining notes are on the crystal's structure and ground state.", "r²SCAN+rVV10 puts Cu's and Ag's filled d levels too high, so such a compound's gap is typically 1 to 2 eV too narrow, and can close."], "caution": "The crystal's structure or ground state is in some doubt; see the notes after the results.", "values": {"sites": {"Na": {"Vzz_1e21_V_per_m2": 1.08, "asymmetry": 0.0, "isotope": "23Na", "quadrupole_coupling_size_MHz": 2.72, "highest_NQR_line_MHz": 1.36}, "Ag1": {"Vzz_1e21_V_per_m2": 9.32, "asymmetry": 0.0}, "Ag2": {"Vzz_1e21_V_per_m2": 10.2, "asymmetry": 0.0}, "Cl": {"Vzz_1e21_V_per_m2": -6.98, "asymmetry": 0.7, "Vzz_axis": "at 83° to its shortest bond (to Ag)", "isotope": "35Cl", "quadrupole_coupling_size_MHz": 13.8, "highest_NQR_line_MHz": 7.44}}}, "structure": {"cell": {"a": 6.923, "c": 7.495}, "sites": [["Na", "2a", 0, 0, 0], ["Ag", "2b", 0, 0, 0.5], ["Ag", "4d", 0, 0.5, 0.25], ["Cl", "8i", 0.2449, 0.2449, 0.3676]], "relaxed_in": "r²SCAN+rVV10", "starting_structure": "a calculated one from the Alexandria database"}, "ground_state": {"method": "r²SCAN+rVV10", "program": "dft", "energy_above_hull_meV_per_atom": 72, "magnetic_order": "none"}, "notes_on_the_results": {"notes": ["By Löwdin's projections, Cl's p orbital along the axis of Vzz holds 1.94 electrons, and the two across it 1.85 each on average. These counts move charge from anions to cations, so they compare only between sites with like neighbours, and to about 0.03 electron. In our tests an imbalance of under 0.2 electron followed the gradient poorly.", "The remaining notes are on the crystal's structure and ground state.", "The crystal's relaxation moved far from the starting structure."]}, "run_times": {"this_property": ["r²SCAN+rVV10 single point with electric field gradients (8 atoms, 6×6×6 k-mesh): 28 s on 4 vCPUs (Intel Xeon).", "r²SCAN+rVV10 single point (8 atoms, 6×6×6 k-mesh): 40 s on 4 vCPUs (Intel Xeon).", "Together these used 4.5 vCPU-minutes."]}}